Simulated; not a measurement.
{"material": "amorphous Hf₉₂Nb₈ oxide", "nominal_atomic_percent": {"Hf": 30.26, "Nb": 2.63, "O": 67.11}, "how_its_cells_were_made": "The learned potential PET-MAD-S 1.6 cooled 6 melts of about 100 atoms (starting temperature 4300 to 4500 K) at 94 to 99 K/ps, with its pressure corrected to DFT's, to 45% of their starting temperature, and then to 300 K in a few ps. VASP, in r²SCAN+rVV10 without spin, then relaxed each glass's atoms and volume at 0 K. Springs kept the hot anions from pairing. So fast a quench leaves more disorder than a real glass has, and the composition may really crystallise or unmix.", "cell": "Number 5 of 6. One cell's values scatter about the glass's.", "atoms_in_the_cell": {"Hf": 29, "Nb": 4, "O": 68}, "structure": {"method": "A learned potential's quench, last relaxed in r²SCAN+rVV10 by our DFT code.", "cubic_cell_side_angstrom": 10.743, "positions_angstrom": {"Hf": [[2.53, 4.78, 3.29], [3.45, 8.49, 0.76], [1.47, 4.82, 8.05], [6.77, 4.48, 4.92], [7.93, 7.73, 3.69], [8.54, 2.0, 10.1], [2.68, 7.79, 7.95], [8.45, 0.82, 5.11], [4.27, 4.99, 7.04], [6.26, 2.31, 7.51], [0.03, 7.95, 10.14], [5.58, 10.46, 3.21], [0.71, 10.53, 5.88], [10.3, 7.43, 6.87], [5.48, 5.93, 2.25], [4.59, 4.43, 10.34], [8.48, 9.82, 0.89], [8.27, 9.81, 7.97], [7.88, 2.68, 2.23], [3.52, 2.41, 5.4], [3.52, 0.58, 8.84], [10.34, 5.6, 3.94], [0.45, 9.85, 2.5], [0.66, 2.17, 3.63], [9.39, 3.54, 6.67], [5.72, 0.71, 0.17], [2.98, 2.1, 1.4], [8.09, 6.2, 0.56], [5.1, 10.03, 6.36]], "Nb": [[6.6, 7.04, 7.84], [0.56, 1.53, 8.96], [2.8, 8.03, 3.95], [0.05, 4.33, 0.72]], "O": [[7.66, 2.67, 5.8], [3.93, 8.57, 5.38], [6.89, 7.36, 1.84], [2.15, 8.34, 9.93], [4.69, 0.59, 4.75], [6.84, 2.37, 0.42], [5.58, 0.99, 8.93], [2.83, 3.46, 7.12], [1.22, 3.15, 1.78], [7.68, 0.0, 9.86], [4.4, 6.82, 0.57], [8.8, 4.02, 0.63], [1.2, 4.46, 10.07], [0.3, 3.09, 7.92], [7.3, 1.15, 3.47], [1.56, 0.72, 2.24], [8.75, 4.75, 5.09], [8.28, 7.72, 7.12], [6.48, 3.98, 3.01], [4.67, 1.1, 1.94], [3.72, 9.58, 7.82], [3.72, 6.5, 3.1], [7.1, 0.39, 6.71], [9.11, 9.12, 2.69], [0.82, 6.8, 8.53], [8.14, 2.97, 8.29], [4.11, 10.18, 10.5], [6.74, 9.33, 4.53], [4.3, 1.18, 7.0], [5.43, 3.87, 8.53], [10.07, 1.9, 5.8], [0.9, 4.05, 4.47], [1.83, 8.36, 2.02], [3.75, 4.58, 4.92], [9.66, 0.7, 8.68], [6.29, 5.07, 0.59], [1.59, 0.47, 7.72], [4.67, 7.01, 7.89], [6.44, 6.35, 4.12], [9.65, 7.33, 4.87], [10.13, 6.13, 0.06], [8.64, 8.09, 10.65], [9.45, 10.05, 6.25], [10.62, 9.66, 0.54], [1.53, 6.64, 4.3], [6.55, 10.08, 1.43], [7.26, 6.3, 9.34], [1.21, 8.66, 6.72], [0.73, 5.47, 2.2], [4.17, 9.07, 2.69], [1.46, 9.43, 4.29], [10.44, 5.35, 6.88], [9.98, 8.77, 8.52], [5.36, 3.3, 6.0], [10.29, 0.37, 3.96], [3.73, 4.26, 1.55], [8.9, 1.08, 1.22], [2.91, 2.67, 3.44], [2.01, 1.25, 10.16], [2.54, 6.12, 6.8], [6.36, 5.58, 6.63], [4.15, 2.4, 10.45], [10.46, 2.48, 10.43], [8.9, 6.14, 2.6], [1.8, 1.32, 5.22], [3.31, 5.23, 9.02], [6.34, 9.02, 7.81], [9.6, 3.09, 3.09]]}}, "density": {"method": "The volume that VASP's r²SCAN+rVV10 gave after the learned potential's quench.", "known_error": "It was 4% from the measured density (root mean square) in 45 oxide glasses and dense films.", "g_per_cm3": 8.89}, "thermal_conductivity": {"method": "Calculated by the harmonic theory of Allen and Feldman, in r²SCAN+rVV10 without spin, by our plane-wave PAW DFT code. That relaxed the cell's atoms again at its volume, to 0.003 eV/Å, and found its force constants by perturbation theory, at 500 eV and Γ. They were interpolated to 4×4×4 wavevectors, with the long-ranged forces of the Born charges. A mode's diffusivity sums its couplings to the others by the heat flux, and we gave that sum's delta function a Gaussian's standard deviation of 1.1 meV, which is four spacings of the lower half of the modes. The modes have Bose–Einstein statistics, and the structure is frozen at every temperature. Anharmonicity, the long free paths of sound waves, any electrons' heat and a film's interfaces are left out.", "known_error": "It usually reads low, and it failed its check on films. For about 55 bulk oxide glasses at room temperature, it gave a median 0.8 of the measured value, and 0.65 to 1.1 for eight in ten. About a quarter of those were measured as diffusivities, which we multiplied by our own heat capacities. For 19 oxide and nitride films the median was 0.8 too, but that range was 0.5 to 1.6, and it predicted the changes between one laboratory's films no better than assuming none. In–Zn and In–Ga–Zn oxides read 0.45 to 0.75, and no oxide of Hf or Zr could be checked. Other temperatures are nearly unchecked, and the cold values can be much lower still, as Si₃N₄'s was at 100 K.", "at_300_k_w_per_m_k": 0.896, "along_x_y_and_z_at_300_k_w_per_m_k": [0.962, 0.828, 0.899], "by_temperature_w_per_m_k": {"100 K": 0.432, "150 K": 0.601, "200 K": 0.731, "250 K": 0.827, "300 K": 0.896, "400 K": 0.984, "500 K": 1.03, "600 K": 1.06}}, "dielectric_response": {"method": "Perturbation theory in r²SCAN+rVV10 by our DFT code, on a shifted 2×2×2 mesh, with the ions' part from the harmonic modes at Γ. One soft mode can dominate that part in a cell.", "known_error": "These weren't themselves checked against measurements. In 356 oxide cells both constants were a median 2% above those of a method in VASP, whose static constant erred by about 25% against measured oxides. That one was 1.6 to 1.8 times too high for five of nine films with much La or Zr, and only 0.4 to 0.6 of the four highest measured constants, those of Nb₂O₅, SrTa₂O₆, LaLuO₃ and a bismuth borate.", "electronic_dielectric_constant": 4.54, "static_dielectric_constant": 23.0, "mean_born_charges_e": {"Hf": 5.09, "Nb": 5.87, "O": -2.52}}, "run_times": ["r²SCAN+rVV10 relaxation, perturbation theory with a field and Allen–Feldman sums in our DFT code (101 atoms): 948 s on 16 vCPUs (AMD EPYC)."]}